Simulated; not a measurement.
{"formula": "RbK2Cu2Cl6", "space_group": "C2/m", "property": "orbital make-up of the electronic states", "method": {"name": "r²SCAN+U+rVV10 (U = 3 eV on Cu), with Löwdin's projections of the states", "program": "our DFT code", "known_error": "In our tests on eleven compounds of Cr to Ni, VASP's U, which acts on other orbitals than our DFT code's, gave the d states 1 to 9 points more of the valence edge, in one made the lowest empty state another band's, and moved the d states' centre up by up to 0.4 eV and the anion's p down by up to 0.6 in the five where those were compared, while another choice of orbitals often changes a share by 10 to 60% of itself."}, "notes": ["Our DFT code projects the states on free atoms' orbitals, made orthogonal by Löwdin's method, and our own script averages over energy, so counts and shares are approximate.", "A shell's centre is the mean energy of the middle 80% of its filled states, over all its element's atoms, and its marks are the means around their 10% and 90% points. Its count includes its share of the bonds, so a formally empty shell has one too.", "Energies are from the Fermi level, and states are counted down to −12 eV, or −17 for Rb 4p, K 3p and Cl 3p. A shell may have gaps between its marks, so its centre is a mean and needn't be a level. Weight in a distant band can pull a mark far out, and the centre too.", "The U lowers the filled states of the shell that it acts on and raises the empty ones, so these figures depend on its size.", "Densities of states are of both spins, and are converged to about 5%, except beside narrow peaks and in dips. Those at the Fermi level are averaged over about 0.1 eV, so beside a steep edge they take in its tail.", "The empty d shells of Rb and K aren't projected on, though those of Ca, Sr and Ba are. So the other atoms' figures take in part of that weight, and can read up to about a fifth higher than they would beside one of those three.", "The rest of the states lies in shells that aren't named, such as most elements' outer s, or in no orbital, as between the atoms. Most metals' empty p shells aren't projected on, so their neighbours' counts and shares take in part of that weight.", "These states are calculated without spin–orbit coupling, which would split Rb 4p.", "The remaining notes are on the crystal's structure and ground state.", "r²SCAN+U+rVV10 can choose the wrong magnetic order, or give one to a crystal that really has none."], "caution": "The crystal's structure or ground state is in some doubt; see the notes after the results.", "structure": {"cell": {"a": 10.084, "b": 7.031, "c": 9.336, "beta": 106.61}, "sites": [["Rb", "2a", 0, 0, 0], ["K", "4i", 0.1848, 0, 0.6119], ["Cu", "4i", 0.4812, 0, 0.1762], ["Cl", "4i", 0.3159, 0, 0.9607], ["Cl", "8j", 0.0515, 0.2443, 0.3179]], "relaxed_in": "r²SCAN+U+rVV10 (U = 3 eV on Cu)", "starting_structure": "a calculated one from the Alexandria database"}, "values": {"filled_shells": {"Rb 4p": {"electrons_per_atom": 6.0, "centre_eV": -9.84, "lower_mark_eV": -9.9, "upper_mark_eV": -9.8}, "K 3p": {"electrons_per_atom": 6.0, "centre_eV": -12.76, "lower_mark_eV": -12.8, "upper_mark_eV": -12.7}, "Cu 3d": {"electrons_per_atom": 9.6, "centre_eV": -2.65, "lower_mark_eV": -4.3, "upper_mark_eV": -1.0}, "Cl 3p": {"electrons_per_atom": 5.7, "centre_eV": -2.67, "lower_mark_eV": -4.3, "upper_mark_eV": -1.2}}, "states_at_the_fermi_level_per_eV_per_atom": 0.42, "mean_states_per_eV_per_atom_in_ranges_from_the_fermi_level": {"−1.5 to 0 eV": 0.69, "−0.3 to 0 eV": 0.3, "0 to 0.3 eV": 0.3, "0 to 1.5 eV": 0.061}, "shares_at_the_fermi_level_percent": {"Cu 3d": 61, "Cl 3p": 37, "the rest": 2}, "states_at_the_fermi_level_per_eV_per_atom_of_its_element": {"Cu 3d": 1.4, "Cl 3p": 0.28}}, "ground_state": {"method": "r²SCAN+U+rVV10", "program": "our DFT code", "energy_above_hull_meV_per_atom": 74, "magnetic_order": "ferromagnetic", "kind_of_order_is_decided_in_this_method": false}, "notes_on_the_results": {"notes": ["Within 1.5 eV of the Fermi level the density of states, per eV and atom and averaged over about 0.1 eV, is highest (1.85) at −1.20 eV. It stays above half of that from −2.38 to −0.93 eV, which reaches beyond those 1.5 eV. Within 1.5 eV of the Fermi level it is lowest (0.000) at the upper end of that range.", "The remaining notes are on the crystal's structure and ground state.", "The magnetic order is undecided, since the lowest states are too close to rank with confidence.", "The electrons with a U may settle in several states, and this is the lowest that a search found in this cell.", "The ground state's Fermi level lies about 0.2 eV above a gap of about 0.5 eV, with 1 electron between them for every 11 atoms, and about 0.3 eV below a gap of about 3.5 eV, with 1 hole between them for every 11 atoms.", "The crystal comes out as a metal with its U, which suits insulators: a U favours moments, and an order of charges or orbitals that would open a gap can be missed."]}, "run_times": {"this_property": ["Our DFT code, r²SCAN+U+rVV10 single point with density of states (11 atoms, 144 k-points, 1,152-point k-mesh for the density of states, spin-polarised): 97 s on 16 vCPUs (Intel Xeon)."]}}